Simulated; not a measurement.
{"formula": "DySb", "space_group": "Pm-3m", "property": "band gap", "method": {"name": "HSE06, without phonons or spin–orbit coupling", "program": "our DFT code", "known_error": "In our tests HSE06 closed several narrow gaps, of up to 0.3 eV, and an optical one of 0.75 eV. A zero can also be false where the real crystal has a lower symmetry."}, "notes": ["The remaining notes are on the crystal's structure and ground state.", "Dy is calculated as trivalent, with its 4f electrons held in the core, so their moment and levels are left out. Its PAW file is pslibrary's, regenerated with an added f projector that was set by agreement with VASP.", "The ground state's values with spin–orbit coupling are our DFT code's without it, plus the changes that VASP finds in r²SCAN, since our DFT code can't add it with our PAW files that hold 4f electrons in the core."], "values": {"band_gap_eV": 0.0}, "structure": {"cell": {"a": 3.766}, "sites": [["Dy", "1a", 0, 0, 0], ["Sb", "1b", 0.5, 0.5, 0.5]], "relaxed_in": "r²SCAN+rVV10", "starting_structure": "a calculated one from the Open Quantum Materials Database"}, "ground_state": {"method": "r²SCAN+rVV10", "program": "our DFT code", "energy_above_hull_meV_per_atom": 428, "band_gap_eV": 0.0, "band_gap_with_spin_orbit_eV": 0.0, "magnetic_order_without_4f_moments": "none"}, "notes_on_the_results": {"notes": ["The remaining notes are on the crystal's structure and ground state.", "The crystal lies 428 meV per atom above another structure of this formula, a measured one (COD 9008625) in space group Fm-3m."]}, "run_times": {"this_property": ["Our DFT code, HSE06 single point with band energies (2 atoms, 256 k-points, bands at 8 k-points): 30 s on 16 vCPUs (Intel Xeon)."]}}